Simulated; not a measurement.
{"series": "A molecule breaks one of a surface atom's bonds (the etchant: F₂; the proton's relay: none; the surface: Si(100)-(2×1), with one F on each dimer atom; the site: 1; the atom's end groups: F; the atom's bonds to the solid: 3; the atom's replaced neighbours: 1 Ge; the kind of bond: one to the solid)", "what_changes": "the bond", "about": "These values are gathered from the members' own records, and the series may have further members that aren't given here. A pair of members is compared in the methods that have both. The methods disagree on it if two put it in opposite orders, each by more than any stated margin, and it's otherwise too close to tell if one is within that margin. Signs are counted likewise. A percentage is null where the mean size is within the margin. Agreement between methods doesn't show that they're right.", "quantities": [{"quantity": "the reaction energy, in eV", "methods_and_checks": ["Plane-wave PAW DFT on slabs in VASP 6.6.1, with no zero-point terms. A learned potential proposed the structures, r²SCAN+rVV10 converged them, and any other method is a single point on those. Where 17 saddles from the same search were set against experiments, mostly for small molecules on silicon and metals, r²SCAN+rVV10's energy from the gas was off by 0.38 eV on average (70% of their mean size), and too low in 16. Against seven measured activation energies of eliminations from silanes, halodisilanes and germanes in the gas, r²SCAN+rVV10 with zero-point terms was off by 0.18 eV on average (8%), and missed our mark on the changes between like reactions (0.28 eV off, or about 100% of their mean size). On those molecules ωB97M-V (7%) and CCSD(T) (5%) met our marks. The highest step of one atom's removal didn't predict the measured activation energies of eight whole etches of Si and SiO₂, and missed our mark. Three of those, all by halogens or their atoms, had a stage for which no path to a stable product was found, and the other five were off by 0.8 eV on average (about 80%). These checks, and any counts of repeated searches, are from calculations in our DFT code, another code. The quickest 26 of 28 steps that were searched afresh in both codes had the same sort of outcome, though in one a search found only a part of the path. Their r²SCAN+rVV10 barriers and other energies differed by a mean 0.018 eV (under 2%), and by at most 0.05 eV but for two reaction energies (0.13 and 0.28 eV), whose searches probably found different products. The other 2 weren't compared. RPBE has no dispersion term, so can put a state that dispersion binds, as it does a large adsorbed molecule, far too high. The methods' agreement is therefore also counted without it."], "members": [{"member": "to *Ge (a back bond)", "note": "Its own record lists a doubt. A search for the etchant's first reaction there has a record of its own.", "r²SCAN+rVV10": -6.52, "HSE06-D3(BJ)": -6.19, "rev-vdW-DF2": -6.14, "RPBE": -5.47}, {"member": "to *Si (a back bond)", "note": "Its own record lists a doubt. A search for the etchant's first reaction there has a record of its own.", "r²SCAN+rVV10": -7.25, "HSE06-D3(BJ)": -6.91, "rev-vdW-DF2": -6.82, "RPBE": -6.17}], "agreement": {"margin": 0.03, "all methods but RPBE": {"on_each_member's_sign": {"agree": 2, "disagree": 0}, "on_each_pair's_order": {"agree": 1, "disagree": 0}}, "all methods": {"on_each_member's_sign": {"agree": 2, "disagree": 0}, "on_each_pair's_order": {"agree": 1, "disagree": 0}}, "HSE06-D3(BJ) against r²SCAN+rVV10": {"on_each_member's_sign": {"agree": 2, "disagree": 0}, "on_each_pair's_order": {"agree": 1, "disagree": 0}, "mean_difference": 0.335, "mean_absolute_difference_as_percent_of_the_mean_size": 4.9, "mean_absolute_difference_in_changes_between_members_as_percent_of_their_mean_size": 1.4}, "rev-vdW-DF2 against r²SCAN+rVV10": {"on_each_member's_sign": {"agree": 2, "disagree": 0}, "on_each_pair's_order": {"agree": 1, "disagree": 0}, "mean_difference": 0.405, "mean_absolute_difference_as_percent_of_the_mean_size": 5.9, "mean_absolute_difference_in_changes_between_members_as_percent_of_their_mean_size": 6.8}, "RPBE against r²SCAN+rVV10": {"on_each_member's_sign": {"agree": 2, "disagree": 0}, "on_each_pair's_order": {"agree": 1, "disagree": 0}, "mean_difference": 1.06, "mean_absolute_difference_as_percent_of_the_mean_size": 15.5, "mean_absolute_difference_in_changes_between_members_as_percent_of_their_mean_size": 4.1}}}]}